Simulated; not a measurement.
{"formula": "LaAlTe3", "space_group": "Pnma", "property": "orbital make-up of the electronic states", "method": {"name": "r²SCAN+rVV10, with Löwdin's projections of the states", "program": "our DFT code", "known_error": "In our tests on 61 crystals, our DFT code and VASP agreed within 0.05 eV on a centre and 1 point on a share nine times in ten, but another choice of orbitals often changes a share by 10 to 60% of itself, and typically moves a centre by 0.1 eV, or by 0.3 for an early metal's d and 0.7 for a metal's p."}, "notes": ["Our DFT code projects the states on free atoms' orbitals, made orthogonal by Löwdin's method, and our own script averages over energy, so counts and shares are approximate.", "A shell's centre is the mean energy of the middle 80% of its filled states, over all its element's atoms, and its marks are the means around their 10% and 90% points. Its count includes its share of the bonds, so a formally empty shell has one too.", "Energies are from the valence-band top, and states are counted down to −12 eV, or −17 for La 5d, Al 3p, Te 5s and Te 5p. A shell may have gaps between its marks, so its centre is a mean and needn't be a level. Weight in a distant band can pull a mark far out, and the centre too.", "The shares of the highest filled and the lowest empty state are means over any states that are degenerate with them. Those within 0.3 eV can differ, since a flatter band nearby can outweigh that state.", "The d shell of La is wide enough to take in part of the neighbours' states, so its weight in the filled states can be too high.", "The f shell of La is empty in the free atom, so its count is mixed in from other states, and its weight in the filled states depends much on the projection.", "r²SCAN puts the empty f levels of La too low, so their share of the lowest empty states can be too high.", "These states are calculated without spin–orbit coupling, which would split Te 5p.", "The remaining notes are on the crystal's structure and ground state.", "Without spin–orbit coupling, a narrow gap in r²SCAN+rVV10 of a compound of Sb, Te, Hg or Tl can be too wide as well as too narrow.", "With spin–orbit coupling a gap in r²SCAN+rVV10 is usually too narrow, so it needn't be nearer the real one than the gap without."], "caution": "Some of these results are doubtful; see the notes after them.", "values": {"filled_shells": {"La 5d": {"electrons_per_atom": 1.9, "centre_eV": null, "lower_mark_eV": null, "upper_mark_eV": -1.0}, "La 4f": {"electrons_per_atom": 0.2, "centre_eV": -1.49, "lower_mark_eV": -4.4, "upper_mark_eV": -0.6}, "Al 3p": {"electrons_per_atom": 1.9, "centre_eV": null, "lower_mark_eV": null, "upper_mark_eV": -1.8}, "Te 5s": {"electrons_per_atom": 1.7, "centre_eV": -10.88, "lower_mark_eV": -11.7, "upper_mark_eV": -7.9}, "Te 5p": {"electrons_per_atom": 4.4, "centre_eV": -2.3, "lower_mark_eV": -4.7, "upper_mark_eV": -0.7}}, "shares_within_0.3_eV_of_the_valence_band_top_percent": {"Te 5p": 89, "La 5d": 3, "La 4f": 3, "Al 3p": 2, "the rest": 3}, "shares_within_0.3_eV_of_the_conduction_band_bottom_percent": {"Te 5p": 28, "La 5d": 16, "Al 3p": 6, "La 4f": 4, "Te 5s": 4, "the rest": 41}, "shares_of_the_highest_filled_state_percent": {"Te 5p": 92, "Al 3p": 2, "La 4f": 2, "La 5d": 1, "the rest": 2}, "shares_of_the_lowest_empty_state_percent": {"La 5d": 25, "Te 5p": 22, "Te 5s": 4, "Al 3p": 3, "La 4f": 3, "the rest": 43}}, "structure": {"cell": {"a": 8.009, "b": 10.404, "c": 7.194}, "sites": [["La", "4c", 0.1193, 0.25, 0.4525], ["Al", "4a", 0, 0, 0], ["Te", "4c", 0.4892, 0.25, 0.6235], ["Te", "8d", 0.1758, 0.5512, 0.6757]], "relaxed_in": "r²SCAN+rVV10", "starting_structure": "a calculated one from the Alexandria database"}, "ground_state": {"method": "r²SCAN+rVV10", "program": "our DFT code", "energy_above_hull_meV_per_atom": 78, "magnetic_order": "none"}, "notes_on_the_results": {"notes": ["Part of La 5d lies far down, among the s bands, which pull its lower mark down to −9.4 eV, and can pull its centre too, which comes out at −2.87 eV, so neither is given as a value.", "Part of Al 3p lies far down, among the s bands, which pull its lower mark down to −11.1 eV, and can pull its centre too, which comes out at −5.51 eV, so neither is given as a value.", "The rest of the states lies in shells that aren't named, such as most elements' outer s, or in no orbital, as between the atoms. At the conduction-band bottom it is so large that the named shells are a poor description. Most metals' empty p shells aren't projected on, so their neighbours' counts and shares take in part of that weight."]}, "run_times": {"this_property": ["Our DFT code, r²SCAN+rVV10 single point with density of states (20 atoms, 48 k-points, 336-point k-mesh for the density of states): 95 s on 16 vCPUs (Intel Xeon)."]}}